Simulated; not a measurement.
{"formula": "Nd2Pt2O7", "space_group": "Fd-3m", "property": "surface energy and band edges", "of": {"face": "(1 0 0)", "termination": "half a plane of Nd2Pt2, with O at 0.88 Å beneath it as cut"}, "method": {"name": "r²SCAN on a slab, with HSE06 for the band edges that are marked so", "program": "our DFT code", "known_error": "In our tests on ten faces, ionisation energies were on average 0.4 eV off in HSE06 and 0.8 in r²SCAN, and up to 1.1 and 1.7 too low (MgO), and seven faces' affinities 0.3 and 0.4 eV off on average, and up to 0.9 and 1.2; the surface energy is untested."}, "notes": ["The band edges given are the crystal's own.", "The surface stress is rough: in our test on one face of a metal, it went from 0.8 to 1.9 N/m with the mesh and the thickness.", "The cut leaves half of one plane on each side, and a face that ends in a whole plane can have very different values.", "The cut breaks 14.7 Nd–O (2.26 to 2.53 Å) and 11.0 Pt–O (2.04 Å) bonds per nm², for the two new faces together.", "The band edges leave out the 4f levels of Nd, which may really lie in the gap and set the ionisation energy or the affinity.", "The slab is bare and stoichiometric. A learned potential (PET-OMat) chose its cut and starting positions, from which r²SCAN relaxed it, with its middle held. A reconstruction may have been missed.", "The values leave out spin–orbit coupling.", "The remaining notes are on the crystal's structure and ground state.", "Nd is calculated as trivalent, with its 4f electrons held in the core, so their moment and levels are left out. Its PAW file is pslibrary's, regenerated with an added f projector that was set by agreement with VASP.", "In our tests on compounds of Rh, Ir, Pd, Pt or Au with oxygen or a halogen, the gap in r²SCAN was typically 30 to 50% narrower than HSE06's, which may itself be too wide.", "The ground state's values with spin–orbit coupling are our DFT code's without it, plus the changes that VASP finds in r²SCAN, since our DFT code can't add it with our PAW files that hold 4f electrons in the core."], "caution": "Some of these results are doubtful; see the notes after them.", "structure": {"origin_choice": 2, "cell": {"a": 10.428}, "sites": [["Nd", "16c", 0, 0, 0], ["Pt", "16d", 0.5, 0.5, 0.5], ["O", "8a", 0.125, 0.125, 0.125], ["O", "48f", 0.4161, 0.125, 0.125]], "relaxed_in": "r²SCAN", "starting_structure": "a measured one from the Crystallography Open Database", "slab": {"atoms": 66, "thickness_A": 15.6, "surface_cell": {"a": 7.37, "b": 7.37, "gamma": 90.0}}}, "values": {"surface_energy_J_per_m2": 2.12, "ionisation_energy_eV": 3.64, "electron_affinity_eV": 2.26, "ionisation_energy_hse06_eV": 4.02, "electron_affinity_hse06_eV": 1.35, "work_function_eV": 3.63, "gap_at_face_eV": 0.0, "tensile_surface_stress_averaged_over_directions_N_per_m": -0.9, "outer_atoms_move_out_from_slab_middle_A": {"Nd": -0.23, "Pt": -0.77}}, "ground_state": {"method": "r²SCAN", "program": "our DFT code", "energy_above_hull_meV_per_atom": 0, "magnetic_order_without_4f_moments": "none"}, "notes_on_the_results": {"notes": ["The face has states of its own at the Fermi level. Moments or a larger reconstruction could open a gap and lower the energy.", "HSE06 was run on a mesh that is coarse for a slab with no gap, so its band edges are less sure.", "HSE06 changes the step in potential across the face by 0.6 eV, far more than usual, so its band edges are less sure."]}, "run_times": {"this_property": ["The learned potential PET-OMat, first guess at the structure, which DFT may not use (22 atoms): 9 s on 4 vCPUs (Intel Xeon).", "The learned potential PET-OMat, screening and relaxations of candidate slabs, 5 runs: from 96 s (at most 128 atoms, 1 face) to 3.5 min (at most 128 atoms, 7 faces) on 16 vCPUs, summing to 12 min.", "Our DFT code, r²SCAN single point, 26 runs: from 15 s (66 atoms, 6 k-points, cell with vacuum) to 18 min (176 atoms, 32 k-points, cell with vacuum) on 16 vCPUs, summing to 1.7 h.", "Our DFT code, r²SCAN single point, 4 runs: from 11 s (22 atoms, 36 k-points) to 40 s (44 atoms, 9 k-points, cell with vacuum) on 4 vCPUs, summing to 99 s.", "Our DFT code, r²SCAN relaxation in a fixed cell, 12 runs (cell with vacuum): from 25 s (44 atoms, 9 k-points, 9 steps) to 15 min (176 atoms, 15 k-points, 9 steps) on 16 vCPUs, summing to 45 min.", "Our DFT code, HSE06 single point, 2 runs: 28 s (22 atoms, 4×4×4 k-mesh) and 18 min (44 atoms, 9 k-points, cell with vacuum) on 16 vCPUs.", "Our DFT code, HSE06 single point (110 atoms, 6 k-points, cell with vacuum): 4.9 h on 32 vCPUs (Intel Xeon).", "Our DFT code, r²SCAN single point with band energies, 2 runs (22 atoms, bands at 1 k-point): 7 s (3×3×3 k-mesh) and 9 s (4×4×4 k-mesh) on 4 vCPUs (Intel Xeon).", "Our DFT code, r²SCAN single point with band energies (66 atoms, 64 k-points, bands at 16 k-points, cell with vacuum): 1.8 min on 16 vCPUs (AMD EPYC).", "Our DFT code, HSE06 single point, unfinished (66 atoms, 6 k-points, cell with vacuum): 5.0 h on 16 vCPUs (Intel Xeon).", "Our DFT code, HSE06 single point, out of memory (110 atoms, 6 k-points, cell with vacuum): 1.9 min on 16 vCPUs (Intel Xeon).", "Together these used 284 vCPU-hours.", "These runs were for 6 cuts of its faces together."]}}